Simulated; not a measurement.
{"formula": "C20H12Cl2HgN2", "space_group": "P2/c", "property": "band gap", "method": {"name": "HSE06, without phonons or spin–orbit coupling, but for the values that name the coupling", "program": "dft", "known_error": "In our tests on 150 semiconductors to which it gave 1 to 4 eV, HSE06 missed the measured gap by 0.3 eV on average, and was up to about 1 eV too narrow in ionic ones."}, "notes": ["The change that spin–orbit coupling makes to the gap is from HSE06 made self-consistent with it.", "Coordinates of k are in the reciprocal axes of the conventional cell."], "structure": {"cell": {"a": 12.315, "b": 4.771, "c": 15.247, "beta": 98.98}, "sites": [["N", "4g", 0.1241, 0.2049, 0.1925], ["H", "4g", 0.0368, 0.2181, 0.0658], ["H", "4g", 0.1501, 0.1488, 0.5063], ["H", "4g", 0.2202, 0.1708, 0.3151], ["H", "4g", 0.3202, 0.1591, 0.9188], ["H", "4g", 0.3434, 0.197, 0.7665], ["H", "4g", 0.4283, 0.2068, 0.3532], ["Hg", "2e", 0, 0.5322, 0.25], ["C", "4g", 0.105, 0.1186, 0.108], ["C", "4g", 0.168, 0.0838, 0.575], ["C", "4g", 0.2086, 0.0935, 0.2473], ["C", "4g", 0.2561, 0.2035, 0.6322], ["C", "4g", 0.2763, 0.1091, 0.7203], ["C", "4g", 0.3222, 0.4107, 0.6014], ["C", "4g", 0.3778, 0.4119, 0.0728], ["C", "4g", 0.3992, 0.0883, 0.9532], ["C", "4g", 0.4395, 0.2055, 0.0366], ["C", "4g", 0.459, 0.1142, 0.4172], ["Cl", "4g", 0.1117, 0.3743, 0.8894]], "relaxed_in": "r²SCAN+rVV10", "starting_structure": "a measured one from the Crystallography Open Database"}, "values": {"band_gap_eV": 2.82, "gap_type": "indirect, but nearly direct", "valence_top_at": "zone-boundary point k = (0, 0.5, 0)", "conduction_bottom_at": "Γ", "least_direct_gap_eV": 2.85, "least_direct_gap_at": "zone-boundary point k = (0, 0.5, 0)", "band_gap_with_spin_orbit_eV": 2.83, "least_direct_gap_with_spin_orbit_eV": 2.85}, "ground_state": {"method": "r²SCAN+rVV10", "program": "dft", "energy_above_hull_meV_per_atom": 339, "band_gap_eV": 2.25, "band_gap_with_spin_orbit_eV": 2.25, "magnetic_order": "none"}, "run_times": {"this_property": ["HSE06 single point with band energies, 2 runs (74 atoms): 22 s (6 k-points, bands at 1 k-point) and 46 s (15 k-points, bands at 8 k-points) on 32 vCPUs (AMD EPYC).", "HSE06+SOC single point with band energies (74 atoms, 6 k-points, bands at 1 k-point): 2.1 min on 32 vCPUs (AMD EPYC).", "Together these used 1.7 vCPU-hours."]}}